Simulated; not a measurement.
{"formula": "Ba2Au6AlGe", "space_group": "Immm", "property": "electric field gradients and quadrupole couplings", "method": {"name": "r²SCAN", "program": "dft", "known_error": "These runs use's own PAW data, which differ from the ground state's."}, "notes": ["The gradients are for atoms at rest. Vzz is the tensor's principal value of largest size. A coupling is the size of eQVzz/h, for the isotope's tabulated quadrupole moment Q (Stone, IAEA, INDC(NDS)-0833, 2021). A site's number counts its element's sites in the structure's order.", "Spin–orbit coupling is left out, which can move the gradients at and beside Au. In our tests it moved some heavy elements' by next to nothing, and Bi's in Bi₂Se₃ by over half."], "caution": "Some of these results are doubtful; see the notes after them.", "values": {"sites": {"Ba": {"Vzz_1e21_V_per_m2": -0.94, "asymmetry": 0.04, "isotope": "137Ba", "quadrupole_coupling_size_MHz": 5.39, "highest_NQR_line_MHz": 2.69}, "Au1": {"Vzz_1e21_V_per_m2": -27.5, "asymmetry": 0.01, "Vzz_axis": "along c (along its bonds to Al and Ge)", "isotope": "197Au", "quadrupole_coupling_size_MHz": 364, "highest_NQR_line_MHz": 182}, "Au2": {"Vzz_1e21_V_per_m2": -26.2, "asymmetry": 0.85, "Vzz_axis": "towards a neighbouring Ge", "isotope": "197Au", "quadrupole_coupling_size_MHz": 347, "highest_NQR_line_MHz": 193}, "Al": {"Vzz_1e21_V_per_m2": -1.57, "asymmetry": 0.54, "isotope": "27Al", "quadrupole_coupling_size_MHz": 5.58, "highest_NQR_line_MHz": 1.59}, "Ge": {"Vzz_1e21_V_per_m2": -3.65, "asymmetry": 0.3, "isotope": "73Ge", "quadrupole_coupling_size_MHz": 17.3, "highest_NQR_line_MHz": 2.86}}}, "structure": {"cell": {"a": 7.005, "b": 7.011, "c": 10.248}, "sites": [["Ba", "4i", 0, 0, 0.212], ["Au", "4j", 0.5, 0, 0.2479], ["Au", "8n", 0.2993, 0.296, 0], ["Al", "2b", 0, 0.5, 0.5], ["Ge", "2d", 0.5, 0, 0.5]], "relaxed_in": "r²SCAN", "starting_structure": "a calculated one from the Alexandria database"}, "ground_state": {"method": "r²SCAN", "program": "dft", "energy_above_hull_meV_per_atom": 91, "magnetic_order": "none"}, "notes_on_the_results": {"notes": ["By Löwdin's projections in the DFT code, Au1's d orbitals hold 9.72 electrons, and dxy + dx²−y² − (dxz + dyz)/2 − dz² is +0.09, with z along the axis of Vzz; Au2's d orbitals hold 9.69 electrons, and dxy + dx²−y² − (dxz + dyz)/2 − dz² is +0.10, with z along the axis of Vzz. These counts move charge from anions to cations, so they compare only between sites with like neighbours, and to about 0.03 electron. A positive imbalance makes Vzz more positive, but uneven p orbitals, which aren't counted, often outweigh it.", "The gradient at Au1 and Au2 is less sure than the known error says. Those of linear gold(I) were 11 to 38% too small, and those of square-planar gold(III) up to 1.9 mm/s off, most of all where the measured one is near zero.", "At Ba, Al and Ge, a coarser mesh of k-points may change the gradient by up to a quarter, or by 0.04 × 10²¹ V/m² where it is small.", "Where the asymmetry is near 1, Vzz's sign and axis say little."]}, "run_times": {"this_property": ["r²SCAN single point with electric field gradients (10 atoms, 1,536 k-points): 2.2 min on 4 vCPUs (Intel Xeon).", "r²SCAN single point with electric field gradients on a coarser k-mesh as a check (10 atoms, 9×9×9 k-mesh): 61 s on 4 vCPUs (Intel Xeon).", "r²SCAN single point (10 atoms, 7×7×7 k-mesh): 71 s on 4 vCPUs (Intel Xeon).", "Together these used 18 vCPU-minutes."]}}